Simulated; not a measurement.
{"formula": "Sc6Ni2As", "space_group": "Immm", "property": "plasma frequency and Fermi velocity", "method": {"name": "r²SCAN", "program": "The DFT code and BoltzTraP2 26.3.1", "known_error": "In our tests on 28 metals, its plasma frequencies missed the measured ones by 13% in the median and were mostly too high, most of all in the magnets Fe and FeSn, at 1.7 and 2.6 times the measured."}, "notes": ["BoltzTraP2 interpolated the bands from 729 irreducible k-points. The sums over the Fermi surface are at 300 K, without spin–orbit coupling. The plasma frequency is Drude's, unscreened. All electrons are taken to have one mean free path λ, which isn't calculated. Correlations that make electrons heavier are left out.", "These are the figures of the magnetic order that is given, and can change much with that order."], "caution": "The crystal's structure or ground state is in some doubt; see the notes after the results.", "structure": {"cell": {"a": 8.582, "b": 8.842, "c": 9.305}, "sites": [["Sc", "8l", 0, 0.2986, 0.2258], ["Sc", "8m", 0.1968, 0, 0.1713], ["Sc", "8n", 0.2931, 0.3196, 0], ["Ni", "4g", 0, 0.1478, 0], ["Ni", "4i", 0, 0, 0.3684], ["As", "2b", 0, 0.5, 0.5], ["As", "2d", 0.5, 0, 0.5]], "relaxed_in": "r²SCAN", "starting_structure": "a calculated one from the Alexandria database"}, "values": {"plasma_frequency_eV": 1.41, "rms_fermi_velocity_1e5_m_per_s": 1.34, "resistivity_times_mean_free_path_1e-16_ohm_m2": 37.6, "lowest_plasma_frequency_eV": 1.3, "highest_plasma_frequency_eV": 1.55, "resistivity_times_mean_free_path_along_best_axis_1e-16_ohm_m2": 31.7, "resistivity_times_mean_free_path_along_worst_axis_1e-16_ohm_m2": 42.9, "spin_polarisation_of_current_percent": 14}, "ground_state": {"method": "r²SCAN", "program": "dft", "energy_above_hull_meV_per_atom": 87, "magnetic_order": "ferromagnetic", "kind_of_order_is_decided_in_this_method": false}, "notes_on_the_results": {"notes": ["The plasma frequency is 1.55 eV along b, 1.37 along c and 1.30 along a, with a root mean square of 1.41.", "The resistivity times λ is 31.7 × 10⁻¹⁶ Ω m² along b, 40.2 along c and 42.9 along a, with a harmonic mean of 37.6.", "The mean plasma frequency is 1.06 eV for the majority spin and 0.93 eV for the minority spin, which add in squares. In these sums the two spins have 0.45 and 0.38 states per eV and atom, with root-mean-square velocities of 1.38 and 1.29 × 10⁵ m/s. With one relaxation time, the current's spin polarisation is 14%, in favour of the majority spin.", "The remaining notes are on the crystal's structure and ground state.", "The magnetic order is undecided, since the lowest states are too close to rank with confidence. DFT often gives a metal weak moments that the real one lacks, so this one's may not be real."]}, "run_times": {"this_property": ["r²SCAN single point with band energies, 8 runs (18 atoms, 256 k-points, spin-polarised): from 77 s (bands at 125 k-points) to 3.1 min (bands at 320 k-points) on 16 vCPUs (Intel Xeon), summing to 18 min.", "BoltzTraP2, band interpolation and Boltzmann transport, 4 runs (18 atoms, 22 bands): from 5 s (46 irreducible k-points) to 8 s (729 irreducible k-points) on 4 vCPUs (Intel Xeon), summing to 25 s.", "Together these used 4.8 vCPU-hours."]}}